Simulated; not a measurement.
{"formula": "RbWBr6", "space_group": "C2/c", "property": "orbital make-up of the electronic states", "method": {"name": "r²SCAN+U+rVV10 (U = 3 eV on W), with Löwdin's projections of the states", "program": "our DFT code", "known_error": "In our tests on eleven compounds of Cr to Ni, VASP's U, which acts on other orbitals than our DFT code's, gave the d states 1 to 9 points more of the valence edge, in one made the lowest empty state another band's, and moved the d states' centre up by up to 0.4 eV and the anion's p down by up to 0.6 in the five where those were compared, while another choice of orbitals often changes a share by 10 to 60% of itself."}, "notes": ["Our DFT code projects the states on free atoms' orbitals, made orthogonal by Löwdin's method, and our own script averages over energy, so counts and shares are approximate.", "A shell's centre is the mean energy of the middle 80% of its filled states, over all its element's atoms, and its marks are the means around their 10% and 90% points. Its count includes its share of the bonds, so a formally empty shell has one too.", "Energies are from the valence-band top, and states are counted down to −17 eV. A shell may have gaps between its marks, so its centre is a mean and needn't be a level. Weight in a distant band can pull a mark far out, and the centre too.", "The U lowers the filled states of the shell that it acts on and raises the empty ones, so these figures depend on its size.", "The shares of the highest filled and the lowest empty state are means over any states that are degenerate with them. Those within 0.3 eV can differ, since a flatter band nearby can outweigh that state.", "The rest of the states lies in shells that aren't named, such as most elements' outer s, or in no orbital, as between the atoms. Most metals' empty p shells aren't projected on, so their neighbours' counts and shares take in part of that weight.", "These states are calculated without spin–orbit coupling, which would split Br 4p, Rb 4p and W 5d.", "The remaining notes are on the crystal's structure and ground state.", "The magnetic orders were compared without spin–orbit coupling, which is strong on W, and can change which is lowest.", "r²SCAN+U+rVV10 can choose the wrong magnetic order, or give one to a crystal that really has none."], "caution": "The crystal's structure or ground state is in some doubt; see the notes after the results.", "values": {"filled_shells": {"Rb 4p": {"electrons_per_atom": 6.0, "centre_eV": -9.79, "lower_mark_eV": -9.8, "upper_mark_eV": -9.7}, "W 5d": {"electrons_per_atom": 4.3, "centre_eV": null, "lower_mark_eV": null, "upper_mark_eV": -1.2}, "Br 4p": {"electrons_per_atom": 5.3, "centre_eV": -2.11, "lower_mark_eV": -4.2, "upper_mark_eV": -0.7}}, "shares_within_0.3_eV_of_the_valence_band_top_percent": {"Br 4p": 68, "W 5d": 31, "the rest": 2}, "shares_within_0.3_eV_of_the_conduction_band_bottom_percent": {"W 5d": 65, "Br 4p": 33, "the rest": 2}, "shares_of_the_highest_filled_state_percent": {"Br 4p": 69, "W 5d": 30, "the rest": 1}, "shares_of_the_lowest_empty_state_percent": {"W 5d": 68, "Br 4p": 29, "the rest": 2}, "other_spins_edge_below_the_valence_band_top_eV": 0.44, "other_spins_edge_above_the_conduction_band_bottom_eV": 0.78, "top_and_bottom_have_opposite_spins": false}, "structure": {"cell": {"a": 12.279, "b": 6.532, "c": 12.557, "beta": 101.43}, "sites": [["Rb", "4e", 0, 0.0852, 0.25], ["W", "4c", 0.25, 0.25, 0], ["Br", "8f", 0.0753, 0.4017, 0.8952], ["Br", "8f", 0.1462, 0.0665, 0.5331], ["Br", "8f", 0.211, 0.4076, 0.1711]], "relaxed_in": "r²SCAN+U+rVV10 (U = 3 eV on W)", "starting_structure": "a guess, made by putting other elements into another crystal's structure, and relaxing or resizing it with learned potentials"}, "ground_state": {"method": "r²SCAN+U+rVV10", "program": "our DFT code", "energy_above_hull_meV_per_atom": 2, "magnetic_order": "ferromagnetic", "kind_of_order_is_decided_in_this_method": false}, "notes_on_the_results": {"notes": ["Part of W 5d lies far down, among the s bands, which pull its lower mark down to −8.2 eV, and can pull its centre too, which comes out at −3.67 eV, so neither is given as a value.", "The highest energy at which Rb 4p holds most of the states is −9.74 eV, and the next band begins 4.55 eV above that.", "The remaining notes are on the crystal's structure and ground state.", "The magnetic order is undecided, since the lowest states are too close to rank with confidence.", "The gap depends on the order: in r²SCAN+U+rVV10 and on the same k-points, another state, with opposed spins and no net moment, has a gap that is 0.20 eV wider.", "The electrons with a U may settle in several states, and this is the lowest that a search found in this cell.", "The gap in r²SCAN+U+rVV10 may be too narrow, but a U on Mo or W can also open a gap in a crystal that is really a metal."]}, "run_times": {"this_property": ["Our DFT code, r²SCAN+U+rVV10 single point with density of states (16 atoms, 75 k-points, 500-point k-mesh for the density of states, spin-polarised): 81 s on 16 vCPUs (AMD EPYC)."]}}